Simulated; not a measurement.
{"formula": "VNiCuZn", "space_group": "P4mm", "property": "magnetic moments under pressure", "method": {"name": "r²SCAN, from cells of slightly less and more volume with the shape and atoms relaxed, at 0 K", "program": "dft", "known_error": "In our tests of r²SCAN on three strongly magnetic metals, the net moment's fall with pressure was within 12% of the measured one in two of them, but three times too small in YFe₂, and in 29 crystals whose d ln m/d ln V was 1 or more, another meta-GGA found no magnetic order in half, and typically differed by a factor of two in the rest."}, "notes": ["The remaining notes are on the crystal's structure and ground state.", "r²SCAN can give a metal moments that are too large, or that the real one lacks, and can choose the wrong order."], "values": {"log_moment_slope_with_log_volume": 3.84, "hydrostatic_bulk_modulus_GPa": 157}, "structure": {"cell": {"a": 2.588, "c": 7.232}, "sites": [["V", "1a", 0, 0, 0], ["Ni", "1b", 0.5, 0.5, 0.244], ["Cu", "1b", 0.5, 0.5, 0.7328], ["Zn", "1a", 0, 0, 0.4806]], "relaxed_in": "r²SCAN", "starting_structure": "a calculated one from the Alexandria database"}, "ground_state": {"method": "r²SCAN", "program": "dft", "energy_above_hull_meV_per_atom": 53, "magnetic_order": "antiferromagnetic"}, "notes_on_the_results": {"notes": ["With 2% less and more volume (steps of 0.02 in ln V), and the shape and atoms relaxed, in the same magnetic order, the pressure changes by +3.30 and −2.97 GPa, which is a bulk modulus of 157 GPa. Each 1% of volume changes a by 0.36% and c by 0.28%.", "The integral of the spin density's size, which is 0.31 μB per atom, changes by −7.63% when squeezed and by +7.74% when stretched, so d ln m/d ln V is 3.84."]}, "run_times": {"this_property": ["r²SCAN relaxation in a fixed cell, 7 runs (8 atoms, 968 k-points, spin-polarised): from 26 s to 82 s (both of those: 4 steps) on 16 vCPUs, summing to 4.8 min."]}}